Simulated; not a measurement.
{"formula": "PdGe", "space_group": "Pnma", "property": "relaxed structure and ground state", "method": {"name": "OFR2", "program": "VASP 6.6.1", "in_general": "The crystal is relaxed with density functional theory in VASP, a plane-wave PAW code, using OFR2, a meta-GGA functional that takes the density's Laplacian in place of the orbitals' kinetic energy, with spin. DFT starts from a learned potential's guess (PET-MAD or PET-OMat) where that lies near the starting structure, and from the starting structure too where the guess goes far. A few collinear magnetic orders are tried wherever a moment survives, and the relaxation keeps the starting symmetry unless such an order lowers it. All this is at 0 K, for perfectly ordered crystals, without zero-point energy, spin–orbit coupling, a Hubbard U or long-range dispersion forces. VASP gives the energies, forces and stresses, and our own optimiser moves the atoms and the cell, with the stress corrected for the finite cutoff. In our tests 14 of 17 magnets with up to four atoms gave a result, for 4 to 38 core-hours each, and most larger ones hadn't after three hours on 16 CPUs. Its stress missed its energy's slope by enough to move the volumes of elemental H, Mn and Fe by 4 to 5%, and its forces on Zr were noisy by up to 0.08 eV/Å. Two elements that it doesn't take here converged in it to energies that seem too low by over 0.1 eV per atom, and a compound could do the same.", "caveats": ["In our tests this functional took one or more elements, which it isn't run on, to energies that seem too low by over 0.1 eV per atom. A compound could do the same."]}, "values": {"volume_Å3_per_atom": 15.87, "density_g_per_cm3": 9.37, "formation_energy_eV_per_atom": -0.45, "band_gap_eV": 0.0, "magnetic_order": "none"}, "structure": {"cell": {"a": 5.739, "b": 3.561, "c": 6.212}, "sites": [["Pd", "4c", 0.0042, 0.25, 0.1909], ["Ge", "4c", 0.1858, 0.25, 0.5798]], "relaxed_in": "OFR2", "starting_structure": "a measured one from the Crystallography Open Database", "before_relaxation": {"space_group": "Pnma", "cell": {"a": 5.782, "b": 3.481, "c": 6.259}, "sites": [["Pd", "4c", 0.005, 0.25, 0.188], ["Ge", "4c", 0.19, 0.25, 0.575]]}}, "measured": ["Measured at an unlisted temperature: a = 5.782 Å, b = 3.481 Å and c = 6.259 Å (Zeitschrift für Metallkunde 41, 358, 1950; COD 1541126). The relaxed volume is 0.8% larger. In the measured cell, the relaxed fractional coordinates put every atom within 0.04 Å of its measured place."], "notes_on_the_results": {"notes": ["Relaxed PdGe: space group Pnma, 8 atoms in the primitive cell, 15.87 Å³ per atom, 9.37 g/cm³", "Neighbours: Pd has 6 Ge at 2.48 to 2.63 Å and 4 Pd (2 at 2.96 and 2 at 2.97 Å). Ge has 6 Pd at 2.48 to 2.63 Å and 2 Ge at 2.95 Å.", "Formation energy: −0.450 eV per atom, from fcc Pd (space group Fm-3m, ferromagnetic in OFR2, unlike the real metal) and Ge (space group Fd-3m).", "Magnetism: no moments. No lower state came from starting with parallel spins.", "Band gap (OFR2): none, so it is a metal. Its electrons could fill whole bands, but these overlap the next by at least 1.88 eV. The density of states at the Fermi level, averaged over about 0.1 eV, is 0.26 per eV per atom."]}, "run_times": {"this_calculation": ["VASP, OFR2 single point, 3 runs (8 atoms, light settings): from 1.9 min (180 k-points) to 4.2 min (180 k-points, spin-polarised) on 4 vCPUs, summing to 9.2 min.", "VASP, OFR2 single point (8 atoms, 360 k-points): 2.4 min on 16 vCPUs (AMD EPYC).", "The learned potential PET-OMat, finite-difference Hessian to precondition DFT's relaxation, 2 runs (8 atoms): 7 to 11 s each on 4 vCPUs.", "VASP, OFR2 relaxation, 2 runs (8 atoms, 4 steps): 4.3 min (160 k-points) and 5.7 min (360 k-points) on 16 vCPUs (AMD EPYC).", "VASP, OFR2 single point with band energies (8 atoms, 350 k-points, bands at 176 k-points): 3.2 min on 16 vCPUs (Intel Xeon).", "Together these used 4.8 vCPU-hours."]}}